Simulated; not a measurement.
{"formula": "LaMgSn2", "space_group": "P4/mmm", "property": "electric field gradients and quadrupole couplings", "method": {"name": "r²SCAN", "program": "dft", "known_error": "In our tests on 74 crystals, 83 quadrupole couplings of various elements lay typically 10% from the measured ones, and within 25% four times in five, though small ones can be far off."}, "notes": ["The gradients are for atoms at rest. Vzz is the tensor's principal value of largest size. A coupling is the size of eQVzz/h, for the isotope's tabulated quadrupole moment Q (Stone, IAEA, INDC(NDS)-0833, 2021).", "Spin–orbit coupling is left out, which can move the gradients at and beside Sn. In our tests it moved some heavy elements' by next to nothing, and Bi's in Bi₂Se₃ by over half."], "caution": "Some of these results are doubtful; see the notes after them.", "values": {"sites": {"La": {"Vzz_1e21_V_per_m2": -3.03, "asymmetry": 0.0, "Vzz_axis": "along c", "isotope": "139La", "quadrupole_coupling_size_MHz": 15.1, "highest_NQR_line_MHz": 3.23}, "Mg": {"Vzz_1e21_V_per_m2": 0.54, "asymmetry": 0.0, "isotope": "25Mg", "quadrupole_coupling_size_MHz": 2.58, "highest_NQR_line_MHz": 0.775}, "Sn": {"Vzz_1e21_V_per_m2": -18.3, "asymmetry": 0.98}}}, "structure": {"cell": {"a": 4.877, "c": 4.537}, "sites": [["La", "1a", 0, 0, 0], ["Mg", "1c", 0.5, 0.5, 0], ["Sn", "2e", 0, 0.5, 0.5]], "relaxed_in": "r²SCAN", "starting_structure": "a calculated one from the Alexandria database"}, "ground_state": {"method": "r²SCAN", "program": "dft", "energy_above_hull_meV_per_atom": 63, "magnetic_order": "none"}, "notes_on_the_results": {"notes": ["At Mg and Sn, a coarser mesh of k-points may change the gradient by up to a quarter, or by 0.04 × 10²¹ V/m² where it is small.", "Where the asymmetry is near 1, Vzz's sign and axis say little.", "The remaining notes are on the crystal's structure and ground state.", "Another structure of this formula, one from OQMD in space group I-42m, lies 51 meV per atom below the crystal."]}, "run_times": {"this_property": ["r²SCAN single point with electric field gradients (4 atoms, 9,248 k-points): 20 s on 16 vCPUs (Intel Xeon).", "r²SCAN single point with electric field gradients (4 atoms, 3,600 k-points): 27 s on 4 vCPUs (Intel Xeon).", "Together these used 7.1 vCPU-minutes."]}}